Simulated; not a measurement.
{"formula": "C10H8N2S", "space_group": "P-1", "property": "Bader charges", "method": {"name": "r²SCAN+rVV10, with Bader's analysis of the density", "program": "our DFT code", "known_error": "In our tests on over 100 crystals, our DFT code's and VASP's mean charges of an element differed by 0.01 e in the median, and by about 0.3 e at most, in perchlorates, where our DFT code's match a calculation with all the electrons."}, "notes": ["Sites are numbered by element in the order of the structure's list, and are given only where an element's atoms differ by 0.05 e or more.", "A Bader charge is not an oxidation state: in a salt it's usually smaller, and in an alloy it also counts how the atoms share the space.", "Our own script averages the atoms' charges, and gives any maximum of the density on a bond between two like atoms of a non-metal or metalloid to those atoms.", "The remaining notes are on the crystal's structure and ground state.", "In a crystal of molecules, the gap in r²SCAN+rVV10 was typically 35 to 45% narrower than by G₀W₀ in our tests."], "values": {"mean_charges_e": {"C": 0.17, "H": 0.09, "N": -1.29, "S": 0.15}, "charges_of_unlike_sites_e": {"C1": -0.03, "C2": 0.56, "C3": 0.55, "C4": -0.02, "C5": 0.55, "C6": -0.18, "C7": -0.02, "C8": -0.2, "C9": 0.55, "C10": -0.03, "H1": 0.06, "H2": 0.07, "H3": 0.11, "H4": 0.07, "H5": 0.08, "H6": 0.1, "H7": 0.09, "H8": 0.12}, "mean_basin_volumes_Å3": {"C": 10.3, "H": 6.1, "N": 15.9, "S": 25.6}}, "structure": {"cell": {"a": 5.575, "b": 8.06, "c": 10.296, "alpha": 105.11, "beta": 105.92, "gamma": 97.87}, "sites": [["C", "2i", 0.0085, 0.4172, 0.2344], ["C", "2i", 0.0652, 0.7484, 0.5756], ["C", "2i", 0.1145, 0.9139, 0.1996], ["C", "2i", 0.1773, 0.8523, 0.0773], ["C", "2i", 0.2028, 0.4249, 0.3552], ["C", "2i", 0.2348, 0.6824, 0.7915], ["C", "2i", 0.2731, 0.765, 0.6937], ["C", "2i", 0.3862, 0.7734, 0.0852], ["C", "2i", 0.444, 0.8295, 0.3335], ["C", "2i", 0.4779, 0.2385, 0.7827], ["H", "2i", 0.0478, 0.0242, 0.8047], ["H", "2i", 0.0471, 0.4861, 0.1623], ["H", "2i", 0.0897, 0.8148, 0.4991], ["H", "2i", 0.0642, 0.8655, 0.9784], ["H", "2i", 0.3144, 0.2989, 0.7693], ["H", "2i", 0.3949, 0.5013, 0.3789], ["H", "2i", 0.4595, 0.842, 0.7091], ["H", "2i", 0.4505, 0.1781, 0.5634], ["N", "2i", 0.1694, 0.3436, 0.449], ["N", "2i", 0.2427, 0.9042, 0.3267], ["S", "2i", 0.4976, 0.699, 0.941]], "relaxed_in": "r²SCAN+rVV10", "starting_structure": "a measured one from the Crystallography Open Database"}, "ground_state": {"method": "r²SCAN+rVV10", "program": "our DFT code", "energy_above_hull_meV_per_atom": 253, "magnetic_order": "none"}, "run_times": {"this_property": ["Our DFT code, r²SCAN+rVV10 single point with Bader charges (42 atoms, 96 k-points): 24 s on 16 vCPUs (AMD EPYC)."]}}